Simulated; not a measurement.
{"formula": "K2Zn2BiAs", "space_group": "P-6m2", "property": "relaxed structure and formation energy", "method": {"name": "r²SCAN+rVV10", "program": "dft"}, "notes": ["A learned potential took the relaxation's first steps, and DFT finished it. No distortion of lower symmetry was looked for, except any that an order of spins or orbitals brings, so the crystal may be unstable against one.", "The hull is built from a list of measured and predicted phases of these elements, in the same method. Most of those were relaxed by a learned potential and then loosely by DFT, which in a few left the potential's cell as it was.", "Without spin–orbit coupling, which lowers free atoms of Tl, Pb, Bi and Po, the cohesive energy is too high.", "A label such as Zn1 counts that element's sites, in the structure's order.", "The formation energy is relative to bcc K, hcp Zn, rhombohedral Bi and grey As.", "Our list of phases has no other structure of this formula, so none was compared."], "caution": "Some of these results are doubtful; see the notes after them.", "values": {"formation_energy_eV_per_atom": -0.424, "energy_above_hull_meV_per_atom": 53, "cohesive_energy_eV_per_atom": 2.23, "band_gap_eV": 0.0, "states_at_fermi_level_per_eV_per_atom": 0.04, "unenhanced_sommerfeld_coefficient_mJ_per_K2_per_mol_of_atoms": 0.1, "density_g_per_cm3": 4.66, "volume_Å3_per_atom": 29.24, "magnetic_order": "none", "formation_energy_with_spin_orbit_eV_per_atom": -0.418, "band_gap_with_spin_orbit_eV": 0.0, "states_at_fermi_level_with_spin_orbit_per_eV_per_atom": null, "dimensions_of_bonding": 3, "is_polar": false, "nearest_neighbours_Å": {"Zn–As": 2.57, "Zn–Bi": 2.57, "K–Zn": 3.54}, "neighbours": {"K": "6 Zn (3 at 3.54 and 3 at 3.72 Å), 3 As at 3.54 Å, 3 Bi at 3.72 Å and 6 K at 4.45 Å", "Zn1": "3 As at 2.57 Å and 6 K at 3.54 Å [ZnAs₃ trigonal plane]", "Zn2": "3 Bi at 2.57 Å and 6 K at 3.72 Å", "Bi": "3 Zn at 2.57 Å and 6 K at 3.72 Å", "As": "3 Zn at 2.57 Å and 6 K at 3.54 Å [AsZn₃K₆ tricapped trigonal prism]"}, "lowest_mixture_of_other_formulas": [{"formula": "KZnAs", "space_group": "P6_3/mmc", "share_of_atoms": 0.5, "formation_energy_eV_per_atom": -0.592, "structure_is_from": "the Materials Project"}, {"formula": "KZnBi", "space_group": "P6_3/mmc", "share_of_atoms": 0.5, "formation_energy_eV_per_atom": -0.362, "structure_is_by_analogy": true}], "energy_above_that_mixture_meV_per_atom": 53}, "structure": {"cell": {"a": 4.445, "c": 10.252}, "sites": [["K", "2g", 0, 0, 0.2376], ["Zn", "1c", "1/3", "2/3", 0], ["Zn", "1f", "2/3", "1/3", 0.5], ["Bi", "1d", "1/3", "2/3", 0.5], ["As", "1e", "2/3", "1/3", 0]], "relaxed_in": "r²SCAN+rVV10", "before_relaxation": {"source": "a calculated one from the Open Quantum Materials Database", "space_group": "P-6m2", "cell": {"a": 4.513, "c": 10.554}, "sites": [["K", "2g", 0, 0, 0.2368], ["Zn", "1c", "1/3", "2/3", 0], ["Zn", "1f", "2/3", "1/3", 0.5], ["Bi", "1d", "1/3", "2/3", 0.5], ["As", "1e", "2/3", "1/3", 0]]}}, "notes_on_the_results": {"notes": ["The values with spin–orbit coupling rest on a further run, with no atom moved. All the others leave it out. Its states at the Fermi level have no value with spin–orbit coupling, since the further runs, on their own k-points, don't agree well enough with the ground state.", "The states at the Fermi level are averaged over about 0.1 eV. Its bands overlap so little that this average may be what gives it most of them, so they and the Sommerfeld coefficient are only rough.", "Through its 3 As, Zn1 shares corners with 6 Zn (Zn–As–Zn 120°). That count leaves out K and Bi.", "No lower state came from starting with parallel spins.", "It has no gap, as the valence and conduction bands overlap, by at least 0.04 eV.", "With spin–orbit coupling it has no gap, as the valence and conduction bands touch. Without it there is none, as they overlap by at least 0.04 eV.", "Its bands, in r²SCAN+rVV10, touch or overlap only slightly, and that functional can close a real gap."], "on_the_method": {"known_error": "On compounds with a large volume per atom in our tests, it missed measured formation enthalpies by 0.06 eV per atom and volumes by 1.7% on average. Its competing phases and elements may have used any of our builds. Put on one zero, their energies agreed within 0.13 meV per atom in nine of ten, but about one magnetic run in fifty ended in another state."}}, "run_times": {"relaxation_and_ground_state": ["The learned potential PET-MAD, first guess at the structure, which DFT may not use (6 atoms): 10 s on 4 vCPUs (Intel Xeon).", "r²SCAN+rVV10 single point, 5 runs (6 atoms): from 13 s to 17 s (both of those: 256 k-points, spin-polarised, light settings) on 4 vCPUs (Intel Xeon), summing to 74 s.", "r²SCAN+rVV10 relaxation (6 atoms, 324 k-points, 5 steps): 11 s on 16 vCPUs (Intel Xeon).", "r²SCAN+rVV10 single point with band energies, 2 runs (6 atoms, 324 k-points): 11 s (bands at 128 k-points) and 17 s (bands at 356 k-points) on 16 vCPUs (Intel Xeon).", "r²SCAN+rVV10 single point with band energies, 2 runs (6 atoms, 324 k-points): 11 s (bands at 10 k-points) and 17 s (bands at 17 k-points) on 4 vCPUs (Intel Xeon).", "r²SCAN+rVV10 single point with density of states (6 atoms, 147 k-points, 1,176-point k-mesh for the density of states): 18 s on 4 vCPUs (Intel Xeon).", "r²SCAN+rVV10+SOC single point with density of states (6 atoms, 147 k-points, 1,176-point k-mesh for the density of states): 14 s on 16 vCPUs (Intel Xeon).", "r²SCAN+rVV10+SOC single point with band energies, 2 runs (6 atoms, 147 k-points): 11 s (bands at 10 k-points) and 27 s (with a search for the band edges over many further k-points) on 16 vCPUs (Intel Xeon).", "Together these used 33 vCPU-minutes."]}}